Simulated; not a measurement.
{"formula": "K2ZnSnTe4", "space_group": "I-42m", "property": "orbital make-up of the electronic states", "method": {"name": "r²SCAN+rVV10, with Löwdin's projections of the states", "program": "our DFT code", "known_error": "In our tests on 61 crystals, our DFT code and VASP agreed within 0.05 eV on a centre and 1 point on a share nine times in ten, but another choice of orbitals often changes a share by 10 to 60% of itself, and typically moves a centre by 0.1 eV, or by 0.3 for an early metal's d and 0.7 for a metal's p."}, "notes": ["Our DFT code projects the states on free atoms' orbitals, made orthogonal by Löwdin's method, and our own script averages over energy, so counts and shares are approximate.", "A shell's centre is the mean energy of the middle 80% of its filled states, over all its element's atoms, and its marks are the means around their 10% and 90% points. Its count includes its share of the bonds, so a formally empty shell has one too.", "In our tests against measurement (in arXiv:1505.05245 and arXiv:2007.11150), r²SCAN put the d states of Zn and Cd 1.6 to 3.2 eV too high.", "Energies are from the valence-band top, and states are counted down to −17 eV. A shell may have gaps between its marks, so its centre is a mean and needn't be a level. Weight in a distant band can pull a mark far out, and the centre too.", "The shares of the highest filled and the lowest empty state are means over any states that are degenerate with them. Those within 0.3 eV can differ, since a flatter band nearby can outweigh that state.", "The rest of the states lies in shells that aren't named, such as most elements' outer s, or in no orbital, as between the atoms. Most metals' empty p shells aren't projected on, so their neighbours' counts and shares take in part of that weight.", "These states are calculated without spin–orbit coupling, which would split Sn 5p and Te 5p.", "The remaining notes are on the crystal's structure and ground state.", "Without spin–orbit coupling, a narrow gap in r²SCAN+rVV10 of a compound of Sb, Te, Hg or Tl can be too wide as well as too narrow.", "With spin–orbit coupling a gap in r²SCAN+rVV10 is usually too narrow, so it needn't be nearer the real one than the gap without."], "values": {"filled_shells": {"K 3p": {"electrons_per_atom": 6.0, "centre_eV": -13.87, "lower_mark_eV": -14.1, "upper_mark_eV": -13.8}, "Zn 3d": {"electrons_per_atom": 10.0, "centre_eV": -6.46, "lower_mark_eV": -6.6, "upper_mark_eV": -6.3}, "Sn 5s": {"electrons_per_atom": 1.4, "centre_eV": -7.62, "lower_mark_eV": -11.4, "upper_mark_eV": -5.6}, "Sn 5p": {"electrons_per_atom": 2.3, "centre_eV": null, "lower_mark_eV": null, "upper_mark_eV": -1.7}, "Te 5s": {"electrons_per_atom": 1.8, "centre_eV": -10.37, "lower_mark_eV": -11.4, "upper_mark_eV": -6.9}, "Te 5p": {"electrons_per_atom": 4.8, "centre_eV": -1.67, "lower_mark_eV": -4.1, "upper_mark_eV": -0.5}}, "shares_within_0.3_eV_of_the_valence_band_top_percent": {"Te 5p": 95, "Sn 5p": 1, "Zn 3d": 1, "the rest": 2}, "shares_within_0.3_eV_of_the_conduction_band_bottom_percent": {"Te 5p": 54, "Sn 5s": 29, "Sn 5p": 1, "the rest": 16}, "shares_of_the_highest_filled_state_percent": {"Te 5p": 97, "Zn 3d": 1, "the rest": 1}, "shares_of_the_lowest_empty_state_percent": {"Te 5p": 51, "Sn 5s": 30, "the rest": 19}}, "structure": {"cell": {"a": 8.568, "c": 7.097}, "sites": [["K", "4c", 0, 0.5, 0], ["Zn", "2a", 0, 0, 0], ["Sn", "2b", 0, 0, 0.5], ["Te", "8i", 0.1721, 0.1721, 0.2429]], "relaxed_in": "r²SCAN+rVV10", "starting_structure": "a calculated one, made by putting other elements into a structure from the Materials Project or the Crystallography Open Database and relaxing it with the learned potential PET-OMat"}, "ground_state": {"method": "r²SCAN+rVV10", "program": "our DFT code", "energy_above_hull_meV_per_atom": 0, "magnetic_order": "none"}, "notes_on_the_results": {"notes": ["Part of Sn 5p lies far down, among the s bands, which pull its lower mark down to −10.5 eV, and can pull its centre too, which comes out at −4.22 eV, so neither is given as a value.", "The highest energy at which K 3p holds most of the states is −13.70 eV, and the next band begins 1.90 eV above that."]}, "run_times": {"this_property": ["Our DFT code, r²SCAN+rVV10 single point with density of states (8 atoms, 6×6×6 k-mesh, 10×10×10 k-mesh for the density of states): 38 s on 16 vCPUs (Intel Xeon)."]}}